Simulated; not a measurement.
{"property": "binding of a point defect to a dislocation", "host": "CdTe", "host_structure": "zinc-blende", "dislocation": "perfect screw dislocation", "burgers_vector": "1/2⟨110⟩, 4.64 Å long", "line": "⟨110⟩", "form": "shuffle set, in the middle of a six-membered ring (rings as seen along the line)", "defect": "S in place of Te", "series": ["Substitutes for Te, and its vacancy, at the perfect screw dislocation (shuffle set) in CdTe, by defect", "S in place of Te at the dislocations of CdTe, by dislocation"], "definition": "The defect's energy in the perfect crystal less that at its best place found at the core, each over the same cell without it, so that a positive value means attraction. The defect is defined by the atoms added and removed, and may take any shape. The main value has the Fermi level at the middle of each method's own gap, and on each side the charge that HSE06 makes stable there, among those found. The cores' own bands keep their filling.", "cell": "A periodic cell of 576 atoms, 18.5 Å long along the line, has two straight dislocations of opposite sign. Each lies 23 Å from the nearest other, and the cell was strained to cancel its mean stress, except along the line. They were begun undissociated, and the cell is too small for widely split partials. One dislocation takes the defect.", "method": "Plane-wave PAW DFT in our DFT code, at 0 K, with no vibrations or spin–orbit coupling. Every run has a cutoff of 330 eV (the middle of its fade, and below the program's default for many elements), with our DFT code's larger frozen core for Cd and Te, and Gaussian smearing of 0.01 eV. r²SCAN relaxed the structures, at its own lattice. The values in HSE06 and a dielectric-dependent r²SCAN hybrid (13.3% exact exchange, which is 1/ε∞ in r²SCAN) are single points on those. Each supercell's energy follows our DFT code's search for lower electronic states, magnetic ones included. The reference is a perfect supercell of 576 atoms with the same length along the line. Forces are under 0.02 eV/Å, at the k-point (¼, ¼, ¼). Charged cells have Kumagai and Oba's correction, with r²SCAN's static permittivity (a mean of 10.7), and the two cells are aligned by the potential at the atoms farthest from the cores. A charge counts only where our own test finds its carriers bound to the defect, and not spread through the cell or along a core. A carrier that only a hybrid's own relaxation would trap is missed.", "search": "At the core the learned potential PET-MAD made 57 relaxations, from unlike sites and from random leaps. At each charge of the main search another learned potential relaxed 35 starts. DFT relaxed 13 structures: the lowest of those and some sites picked for their strain or bonding, and at other charges its own lowest and some with a bond opened. The perfect crystal was searched likewise, with 3 in DFT.", "known_errors": "This kind of calculation missed its small check against measurements. In Si, r²SCAN binds neutral O 44% and neutral B 90% more strongly than measured, and neutral Au 53% more weakly, though measurements average over sites. A weaker check of sites, mostly against images of nitride alloys, passed with 9 of 10: in eight cases in GaN, AlN and diamond (four from one experiment) r²SCAN puts the solute on the observed side of the core, as its size alone would, and in GaN it picks the dislocation that gathers more Al, but not the one that gathers more Mg. Binding energies in other hosts, and the charge levels, are unchecked. In 15 repeats, a cell with 1.8 times the atoms changed r²SCAN's binding by 0.025 eV (3%) on average, and by up to 0.08 eV (20%) for a charged dopant in GaAs. In 5, a longer line changed it by 0.016 eV (1%) on average. In 29 random cases, two searches from different seeds, one twice as wide and neither with exchanges of atoms, gave main values within 0.05 eV in 25. For a vacancy and an interstitial in SiC they differed by 0.6 and 0.7 eV (19 and 66%). In 6 cases the energy at some charge differed by over 0.1 eV, so the other charges and the levels are less sure. On 67 bindings in 14 semiconductors, r²SCAN in VASP differed by 0.024 eV (2%) on average, and at most by 0.18 eV (43%), for Cu in InP. That leaves out five in which VASP ended in another spin state, and those in which it gave no value. In 58 tests of r²SCAN, PBEsol and RPBE on small cells, these settings gave forces within 0.5% of those at 600 eV with the default cores.", "doubts": ["Some of these results are doubtful; see the notes after them."], "charge": {"at_the_core": 0, "in_the_perfect_crystal": 0}, "binding_energy_eV": {"r²SCAN": 0.0, "HSE06": 0.0, "dielectric-dependent r²SCAN hybrid": 0.01}, "agreement": "At least one is within 0.03 eV of zero, so the sign is unsure. They span 0.01 eV, or 300% of their mean size.", "by_charge": {"+2": {"r²SCAN at the core": "leaves holes in a band", "r²SCAN in the perfect crystal": "leaves holes in a band"}, "0": {"r²SCAN at the core": "4 Cd at 2.59–2.66 Å, 0.0 μB", "r²SCAN in the perfect crystal": "4 Cd at 2.60 Å, 0.0 μB", "binding_eV": {"r²SCAN": 0.0, "HSE06": 0.0}}, "−2": {"r²SCAN at the core": "leaves electrons in a band", "r²SCAN in the perfect crystal": "leaves electrons in a band"}}, "charge_levels": {"about": "Transitions between the charges that count, in eV above the perfect crystal's valence edge, so with no shallow, hydrogen-like ones. HSE06 has only the charges that r²SCAN makes stable, or nearly so, in or near its gap, at the core or in the crystal. The core's are given only within the window in which the clean core stays neutral, as judged by the clean array's bands and by opening a bond to trap two carriers. Here it's narrowed by a deeper trap, which separate runs found by relaxing a guest's charged form without the guest.", "r²SCAN": {"crystal's_gap": 1.17, "in_the_perfect_crystal": "none found", "window": [0.12, 1.07], "at_the_core": "none found", "binding_eV_with_the_Fermi_level_at_the_window's_ends": [0.0, 0.0]}, "HSE06": {"crystal's_gap": 1.52, "in_the_perfect_crystal": "none found", "window": [0.25, 1.41], "at_the_core": "none found", "binding_eV_with_the_Fermi_level_at_the_window's_ends": [0.0, 0.0]}}, "by_place": {"about": "r²SCAN's binding at each unlike place that it relaxed, with the charge 0 there and in the perfect crystal.", "columns": ["x from the core's middle (Å)", "y", "the clean site's volume (% over the crystal's)", "nearest atoms", "binding (eV)"], "rows": [[-13.6, 9.4, -0.1, "4 Cd at 2.60 Å", 0.01, "between the dislocations"], [2.8, -1.9, -2.9, "4 Cd at 2.59–2.66 Å", 0.0], [-0.9, -1.9, -1.4, "3 Cd at 2.47–2.52 Å", -0.02], [1.5, 1.6, -1.7, "3 Cd at 2.48–2.52 Å", -0.02], [-5.3, -1.8, 0.1, "4 Cd at 2.58–2.64 Å", -0.03], [3.8, 5.6, 0.7, "4 Cd at 2.59–2.63 Å", -0.04]]}, "structures_in_r²SCAN": {"about": "Of the main states. Atoms are given in Å from the guest, with z along the line, and at the core y normal to {111}. The crystal's nearest neighbours are 2.84 Å apart. A Löwdin charge depends on its basis, and suits only a comparison of the two places.", "clean_core": {"period_ang": 4.64, "in_9.27_ang_of_line": {"rings_of_3_4_5_or_7_atoms": {}, "atoms_without_their_four_usual_neighbours": {}}, "shortest_and_longest_bonds_ang": {"Cd–Te": [2.8, 3.01]}, "least_and_greatest_bond_angle_deg": [89, 134]}, "at_the_core": {"ang_from_the_core's_middle": 3.4, "clean_site's_Voronoi_volume_percent_over_the_crystal's": -2.9, "clean_site's_neighbours": {"Cd": 4}, "electron's_potential_energy_at_the_clean_site_over_the_far_atoms'_eV": 0.02, "nearest_atoms": "4 Cd at 2.59–2.66 Å", "ang_off_its_site": 0.01, "host_atoms_that_moved_over_0.3_bonds": 0, "Lowdin_charge_e": -1.09, "moment_added_to_the_cell_muB": 0.0, "atoms": ["S 0.00 0.00 0.00", "Cd 2.42 0.87 0.28", "Cd 0.05 -2.57 -0.28", "Cd -1.28 0.91 -2.13", "Cd -1.29 0.88 2.15", "Te -3.87 0.16 1.06", "Te -1.53 3.58 -1.01", "Te 3.93 -0.01 -2.00", "Te 1.38 -3.70 1.99", "Te 2.43 3.67 0.95", "Te -2.57 -3.61 -0.86", "Te 0.01 -0.01 -4.57", "Te 0.01 0.00 4.57", "Te 3.96 0.01 2.54", "Te 1.37 -3.72 -2.55", "Cd 1.10 4.66 -1.33", "Cd -3.95 -2.68 1.42"]}, "in_the_perfect_crystal": {"nearest_atoms": "4 Cd at 2.60 Å", "ang_off_its_site": 0.0, "host_atoms_that_moved_over_0.3_bonds": 0, "Lowdin_charge_e": -1.1, "moment_added_to_the_cell_muB": 0.0, "relaxation_volume_from_the_cell's_pressure_ang3": -22.9, "atoms": ["S 0.00 0.00 0.00", "Cd 0.00 -2.60 0.00", "Cd 2.45 0.87 0.00", "Cd -1.22 0.86 2.13", "Cd -1.22 0.86 -2.13", "Te -1.31 3.71 2.29", "Te -1.31 3.72 -2.29", "Te -3.94 0.00 2.29", "Te -3.94 0.00 -2.29", "Te 3.95 0.00 -2.28", "Te 3.95 0.00 2.28", "Te 1.31 -3.72 2.28", "Te 2.64 3.72 0.00", "Te 1.31 -3.73 -2.28", "Te -2.63 -3.73 0.00", "Te -0.01 0.00 4.57", "Te -0.01 0.00 -4.57"]}}, "notes_on_the_results": {"doubts": ["The defect is hardly bound or is repelled, so the value is only that of the best place tried, 3 Å from the core's middle, and would tend to zero farther out."]}, "run_times": ["r²SCAN relaxation of the host alone in the dipole's cell, with a search for lower electronic states, in our DFT code (576 atoms): 68 s on one H100.", "a search of a defect's sites and shapes, with the learned potential PET-MAD, 2 runs (576 atoms): 110 to 253 s each on 16 vCPUs (AMD EPYC 9755, Intel Xeon).", "r²SCAN relaxation of the defect in the dipole's cell, with a search for lower electronic states, in our DFT code, 13 runs (576 atoms): 65 to 126 s each on one H100.", "relaxations with a learned potential, and not DFT, 6 runs (576 atoms): 4 to 6 s each on one shared H100.", "HSE06 single point of the defect in the dipole's cell, with a search for lower electronic states, in our DFT code, 2 runs (576 atoms): 177 to 180 s each on one H100.", "HSE06 single point of the host alone in the dipole's cell, with a search for lower electronic states, in our DFT code (576 atoms): 155 s on one H100.", "r²SCAN relaxation of carriers that the clean core traps, in the dipole's cell, with a search for lower electronic states, in our DFT code (576 atoms): 76 s on one H100.", "r²SCAN relaxation of carriers that the clean core traps, in the dipole's cell, with a search for lower electronic states, in our DFT code (576 atoms): 81 s on one H200.", "dielectric-dependent r²SCAN hybrid single point of the defect in the dipole's cell, with a search for lower electronic states, in our DFT code (576 atoms): 230 s on one H100.", "dielectric-dependent r²SCAN hybrid single point of the host alone in the dipole's cell, with a search for lower electronic states, in our DFT code (576 atoms): 225 s on one H100.", "r²SCAN relaxation of the host alone in the perfect supercell, with a search for lower electronic states, in our DFT code (576 atoms): 61 s on one H100.", "r²SCAN relaxation of the defect in the perfect supercell, with a search for lower electronic states, in our DFT code, 3 runs (576 atoms): 70 to 84 s each on one H100.", "HSE06 single point of the defect in the perfect supercell, with a search for lower electronic states, in our DFT code (576 atoms): 183 s on one H100.", "HSE06 single point of the host alone in the perfect supercell, with a search for lower electronic states, in our DFT code (576 atoms): 135 s on one H200.", "dielectric-dependent r²SCAN hybrid single point of the defect in the perfect supercell, with a search for lower electronic states, in our DFT code (576 atoms): 246 s on one H100.", "dielectric-dependent r²SCAN hybrid single point of the host alone in the perfect supercell, with a search for lower electronic states, in our DFT code (576 atoms): 201 s on one H200."]}